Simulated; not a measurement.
{"formula": "RbCaZnBr5", "space_group": "C2/c", "property": "band gap", "method": {"name": "HSE06, without phonons or spin–orbit coupling, but for the values that name the coupling", "program": "dft"}, "notes": ["The change that spin–orbit coupling makes to the gap is from HSE06 made self-consistent with it."], "structure": {"cell": {"a": 9.369, "b": 12.492, "c": 10.073, "beta": 113.22}, "sites": [["Rb", "4e", 0, 0.3534, 0.25], ["Ca", "4a", 0, 0, 0], ["Zn", "4e", 0, 0.6854, 0.25], ["Br", "4e", 0, 0.0893, 0.25], ["Br", "8f", 0.1208, 0.2106, 0.6219], ["Br", "8f", 0.1809, 0.4248, 0.942]], "relaxed_in": "r²SCAN+rVV10", "starting_structure": "a calculated one from the Alexandria database"}, "values": {"band_gap_eV": 5.1, "gap_type": "direct", "valence_top_at": "Γ", "conduction_bottom_at": "Γ", "least_direct_gap_eV": 5.1, "band_gap_with_spin_orbit_eV": 4.96, "least_direct_gap_with_spin_orbit_eV": 4.96}, "ground_state": {"method": "r²SCAN+rVV10", "program": "dft", "energy_above_hull_meV_per_atom": 25, "band_gap_eV": 4.38, "magnetic_order": "none"}, "notes_on_the_results": {"on_the_method": {"known_error": "In our tests on ten ionic halides to which it gave 4 to 6 eV, HSE06 was 1.1 to 2.6 eV narrower than the measured band gap."}}, "run_times": {"this_property": ["HSE06 single point with band energies, 2 runs (16 atoms): 10 s (12 k-points, bands at 4 k-points) and 26 s (9 k-points, bands at 5 k-points) on 16 vCPUs.", "r²SCAN+SOC single point with band energies (16 atoms, 16 k-points, with a search for the band edges over many further k-points): 15 s on 16 vCPUs (Intel Xeon).", "HSE06+SOC single point (16 atoms, 9 k-points): 60 s on 16 vCPUs (Intel Xeon).", "r²SCAN single point (16 atoms, 3×3×3 k-mesh): 14 s on 4 vCPUs (Intel Xeon).", "r²SCAN single point (16 atoms, 84 k-points): 5 s on 16 vCPUs (AMD EPYC).", "r²SCAN single point with band energies (16 atoms, 3×3×3 k-mesh, bands at 51 k-points): 6 s on 16 vCPUs (AMD EPYC).", "r²SCAN single point with band energies (16 atoms, 3×3×3 k-mesh, bands at 5 k-points): 14 s on 4 vCPUs (Intel Xeon).", "Together these used 34 vCPU-minutes."]}}